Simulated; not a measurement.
{"reaction": "NbBr5 + NH3 → NbBr4(NH2) + HBr", "what": "Exchange of Br in niobium pentabromide with NH3, in the gas", "ligands": {"NH2": "amido"}, "about": "Each species is calculated as one uncharged molecule in vacuum, in its lowest form found, whatever its form in a real solid, liquid or vapour. Molecules are chosen to fill series, and some have never been made.", "series": ["Exchange of Br in MBr5 with NH3, in the gas", "Exchange of X in NbX5 with NH3, in the gas"], "method": {"program": "The DFT code, in Gaussian basis sets, with all electrons and scalar relativity (X2C).", "structures": "Shapes, conformers and spins were searched with the learned potential OrbMol-v2. The lowest few of each spin were then relaxed in PBE0-D3(BJ), which also gave the harmonic vibrations. That used x2c-TZVPPall on C and H, and the energies' basis on other atoms.", "energies": "Single points on those structures, each with a search for lower electronic states, in x2c-TZVPPall (quadruple zeta from K on) with added diffuse functions, and with no counterpoise correction. Open shells are unrestricted, and so is a singlet where that lowers it. Each species has the spin that is lowest in ωB97M-V, which is the main method. ωB97M(2) is a double hybrid.", "CCSD(T)": "On restricted Hartree–Fock orbitals, in x2c-TZVPPall, plus MP2's change on going to x2c-QZVPPall with added diffuse functions. Hf to Hg instead have cc-pwCVTZ-PP and cc-pwCVQZ-PP, with core potentials. The valence is correlated, with any shells just under it, and the rest is frozen. It isn't extrapolated to a complete basis.", "thermal_terms": "An ideal gas at 1 bar, of rigid rotors with PBE0-D3(BJ)'s unscaled harmonic vibrations. The entropy of modes under about 100 cm⁻¹ is damped by Grimme's formula. Only one conformer counts, so entropies and free energies of floppy molecules are rough. All the methods share these terms, and the spin–orbit shift.", "charges_and_bond_orders": "Intrinsic charges and spin populations come from the DFT code's own form of intrinsic atomic orbitals, and bond orders are Wiberg–Mayer indices in similar orbitals.", "spin_orbit_coupling": "Its shift is that of self-consistent two-component PBE0, in a triple-zeta basis with spin–orbit core potentials on heavy atoms. A light degenerate radical has its first-order lowering instead, and a free F, Cl or Br atom has its hydride's shift plus that lowering (an atom's from the DFT code's built-in PBE atom)."}, "check_against_measurements": "This reaction counts as unchecked, as the check had too few cases like it. On 30 measured exchange enthalpies (nearly all the mean, per ligand, of replacing all of a centre's halides, methyls or hydrides with HF or water), ωB97M-V is off by a mean of 5 kJ/mol (11%), and passes the marks that were set beforehand.", "check_of_the_search": "Of 139 random reactions that were searched again, with 2.5 times the effort and other random starts, 0 of 263 species and 2 of 32 saddles came out over 4 kJ/mol lower. The largest fall in a barrier was 41 kJ/mol (13%). The reaction enthalpies moved by a mean of 0.1 kJ/mol (0.04%). That leaves out 1 whose repeat hadn't ended.", "products_less_reactants": {"enthalpy_at_298_K_kJ_per_mol": {"ωB97M-V": 16.7, "PBE0-D3(BJ)": 29.6, "r²SCAN-D4": 29.7, "ωB97M(2)": 27.1, "CCSD(T)": 20.4}, "agreement": "The 5 values agree on its sign. They span 13 kJ/mol, or 77% of ωB97M-V's.", "its_parts_kJ_per_mol": {"ωB97M-V electronic energy": 26.2, "spin–orbit shift": 0.7, "PBE0-D3(BJ) zero-point energy": -8.7, "heating to 298 K": -1.4}, "PBE0-D3(BJ)_entropy_at_298_K_J_per_mol_K": 4, "ωB97M-V_Gibbs_energy_at_1_bar_kJ_per_mol": {"298 K": 15, "500 K": 14, "700 K": 11}, "D3(BJ)_dispersion's_part_of_PBE0's_value_kJ_per_mol": 2.1}, "barrier": {"path": "One step, in the reactant's spin, in which one molecule of the co-reactant binds to the centre, and passes a hydrogen to the leaving ligand's donor atom. No other mechanism was searched, and one may be faster. Any complex of the two reactants isn't calculated here. Where a Lewis acid meets a base such as NH3 or H2O, the barrier from their complex can be higher by 100 kJ/mol or more.", "search": "It's the lowest found in 16 tries with the learned potential OrbMol-v2, refined in PBE0-D3(BJ). It was followed downhill to both sides in PBE0-D3(BJ) too.", "check_against_measurements": "This kind of step is unchecked, as the check had no such case. A check on 9 measured activation energies (of β-hydride elimination from alkyls of B, Al and Ga, and of the decay of SiH4, Si2H6 and GeH4) missed its marks, as only 5 gave a saddle in PBE0. With ωB97M-V added for such saddles, 9 of the same cases give one, and ωB97M-V is off by a mean of 10 kJ/mol (6.3%), and most on Si2H6, whose saddle lies under its products. Its changes between like molecules are 83% off, and too few are clear for a verdict.", "from_the_separate_reactants_to_the_saddle_without_tunnelling": {"enthalpy_at_298_K_kJ_per_mol": {"ωB97M-V": 35.2, "PBE0-D3(BJ)": 30.2, "r²SCAN-D4": 27.7, "ωB97M(2)": 40.3, "CCSD(T)": 33.4}, "agreement": "The 5 values agree on its sign. They span 13 kJ/mol, or 36% of ωB97M-V's.", "its_parts_kJ_per_mol": {"ωB97M-V electronic energy": 46.1, "spin–orbit shift": 0.5, "PBE0-D3(BJ) zero-point energy": -6.2, "heating to 298 K": -5.2}, "PBE0-D3(BJ)_entropy_at_298_K_J_per_mol_K": -147, "ωB97M-V_Gibbs_energy_at_1_bar_kJ_per_mol": {"298 K": 79, "500 K": 110, "700 K": 141}, "D3(BJ)_dispersion's_part_of_PBE0's_value_kJ_per_mol": -13.4}, "saddle_in_PBE0-D3(BJ)": {"imaginary_wavenumber_cm⁻¹": 364, "breaking": [{"bond": "N–H", "length_Å": 1.517, "order": 0.27}, {"bond": "Nb–Br", "length_Å": 3.521, "order": 0.12}], "forming": [{"bond": "Br–H", "length_Å": 1.552, "order": 0.67}, {"bond": "Nb–N", "length_Å": 2.049, "order": 0.81}], "moving_hydrogen's_intrinsic_charge_e": 0.19, "centre's_intrinsic_charge_e": 1.19, "atoms_Å": "Nb 0.000 0.000 0.000; Br -1.974 1.590 -2.444; Br -0.427 2.111 1.178; Br -2.158 -0.932 0.602; Br 1.605 -0.910 1.517; Br 0.330 -1.589 -1.842; N 0.853 1.280 -1.354; H -0.482 1.552 -2.022; H 1.147 2.203 -1.070; H 1.409 0.921 -2.117"}}, "rates": {"method": "Transition-state theory for this one path, with no tunnelling or recrossing, for a free precursor molecule in 100 Pa of the co-reactant. It's capped where the step or its reverse would outrun the collisions of hard spheres 5 Å across. Where the two bind by over about 90 kJ/mol, most of the precursor can be held as their complex, and reacts more slowly than this. It's the forward rate alone, in the high-pressure limit, so a small molecule at a reactor's pressure can be far slower, and a surface far faster. The rates aren't checked against measurements, and an error of 10 kJ/mol changes one 8-fold at 300 °C. The methods share their entropies, whose error can be tenfold too, and isn't in the spread.", "200 °C": {"log10_of_the_rate_per_s": {"ωB97M-V": -1.7, "PBE0-D3(BJ)": -1.2, "r²SCAN-D4": -0.9, "ωB97M(2)": -2.3, "CCSD(T)": -1.5}, "spread_across_methods_in_powers_of_ten": 1.4, "in_ωB97M-V": {"set_by": "the saddle", "ΔH_kJ_per_mol": 36, "log10_of_the_prefactor_of_exp(−ΔH/RT)_per_s": 2.2}}, "300 °C": {"log10_of_the_rate_per_s": {"ωB97M-V": -1.0, "PBE0-D3(BJ)": -0.6, "r²SCAN-D4": -0.3, "ωB97M(2)": -1.5, "CCSD(T)": -0.8}, "spread_across_methods_in_powers_of_ten": 1.1, "in_ωB97M-V": {"set_by": "the saddle", "ΔH_kJ_per_mol": 37, "log10_of_the_prefactor_of_exp(−ΔH/RT)_per_s": 2.3}}, "400 °C": {"log10_of_the_rate_per_s": {"ωB97M-V": -0.5, "PBE0-D3(BJ)": -0.1, "r²SCAN-D4": 0.1, "ωB97M(2)": -0.9, "CCSD(T)": -0.4}, "spread_across_methods_in_powers_of_ten": 1.0, "in_ωB97M-V": {"set_by": "the saddle", "ΔH_kJ_per_mol": 38, "log10_of_the_prefactor_of_exp(−ΔH/RT)_per_s": 2.4}}}, "species": [{"species": "NbBr5", "name": "niobium pentabromide", "formula": "Br5Nb", "spin": "singlet", "starts_relaxed": {"by the learned potential": 16, "by DFT, until clearly higher": 3}, "in_PBE0-D3(BJ)": {"bonds_to_the_centre": [{"ligand": "Br", "count": 3, "distances_Å": {"Nb–Br": 2.417}, "bond_order": 1.09, "relaxed_force_constant_N_per_m": 175, "ligand's_intrinsic_charge_e": -0.19}, {"ligand": "Br", "count": 2, "distances_Å": {"Nb–Br": 2.469}, "bond_order": 0.98, "relaxed_force_constant_N_per_m": 170, "ligand's_intrinsic_charge_e": -0.26}], "angles_degrees": {"Br–Nb–Br": [90, 120, 180]}, "centre's_charge_e": {"intrinsic": 1.08, "Bader": 2.16}, "dipole_moment_D": 0.01, "highest_filled_level_eV": -8.23, "orbital_gap_eV": 3.97, "zero_point_energy_kJ_per_mol": 11.9, "entropy_at_298_K_J_per_mol_K": 443, "strongest_harmonic_infrared_bands_[cm⁻¹,km/mol]": [[100, 2], [120, 1], [297, 168], [318, 166]], "atoms_Å": "Nb 0.000 0.000 0.000; Br -0.764 1.151 -1.984; Br -0.033 2.130 1.247; Br -1.604 -0.932 1.549; Br 2.368 -0.218 0.436; Br 0.034 -2.129 -1.248"}}, {"species": "NH3", "name": "ammonia", "formula": "H3N", "smiles": "N", "spin": "singlet"}, {"species": "NbBr4(NH2)", "name": "amidotetrabromoniobium", "formula": "H2Br4NNb", "spin": "singlet", "starts_relaxed": {"by the learned potential": 24, "by DFT, until clearly higher": 3}, "in_PBE0-D3(BJ)": {"bonds_to_the_centre": [{"ligand": "Br", "count": 2, "distances_Å": {"Nb–Br": 2.432}, "bond_order": 1.02, "relaxed_force_constant_N_per_m": 188, "ligand's_intrinsic_charge_e": -0.25}, {"ligand": "Br", "count": 2, "distances_Å": {"Nb–Br": 2.475}, "bond_order": 0.95, "relaxed_force_constant_N_per_m": 164, "ligand's_intrinsic_charge_e": -0.29}, {"ligand": "NH2", "count": 1, "distances_Å": {"Nb–N": 1.941}, "bond_order": 1.17, "relaxed_force_constant_N_per_m": 364, "ligand's_intrinsic_charge_e": -0.15}], "angles_degrees": {"Br–Nb–Br": [93, 120, 169], "Br–Nb–N": [84, 120]}, "centre's_charge_e": {"intrinsic": 1.23, "Bader": 2.29}, "dipole_moment_D": 2.04, "highest_filled_level_eV": -8.16, "orbital_gap_eV": 4.17, "zero_point_energy_kJ_per_mol": 77.9, "entropy_at_298_K_J_per_mol_K": 441, "strongest_harmonic_infrared_bands_[cm⁻¹,km/mol]": [[284, 156], [497, 143], [700, 93], [1513, 83], [3580, 82]], "atoms_Å": "Nb 0.000 0.000 0.000; Br 0.174 0.534 -2.366; Br 2.455 -0.156 0.271; Br -2.421 0.511 0.063; Br -0.341 -2.303 0.702; N 0.135 1.411 1.327; H -0.660 1.930 1.666; H 1.006 1.699 1.744"}}, {"species": "HBr", "name": "hydrogen bromide", "formula": "HBr", "smiles": "Br", "spin": "singlet"}], "run_times": ["search over shapes, conformers and spins, with the learned potential OrbMol-v2, 4 runs (2 to 8 atoms): 10 to 41 s each on 4 vCPUs (AMD EPYC).", "PBE0-D3(BJ) relaxations and vibrations, in the DFT code, 2 runs (6 to 8 atoms): 1,033 to 1,218 s each on 8 vCPUs (AMD EPYC).", "single points in four functionals, with PBE0's charges and bond orders, in the DFT code, 3 runs (6 to 10 atoms): 161 to 253 s each on 8 vCPUs (AMD EPYC).", "PBE0-D3(BJ) relaxations and vibrations, in the DFT code, 2 runs (2 to 4 atoms): 6 to 7 s each on 4 vCPUs (AMD EPYC).", "single points in four functionals, with PBE0's charges and bond orders, in the DFT code, 2 runs (2 to 4 atoms): 10 to 15 s each on 4 vCPUs (AMD EPYC).", "PBE0 single points without and with spin–orbit coupling, in the DFT code, 4 runs (2 to 8 atoms): 3 to 51 s each on 4 vCPUs (AMD EPYC).", "CCSD(T) in a triple-zeta basis, and MP2 in a quadruple-zeta one, in the DFT code, 2 runs (6 to 8 atoms): 264 to 318 s each on 16 vCPUs (AMD EPYC, Intel Xeon).", "CCSD(T) in a triple-zeta basis, and MP2 in a quadruple-zeta one, in the DFT code, 2 runs (2 to 4 atoms): 3 s each on 4 vCPUs (AMD EPYC).", "search for the saddle point, with the learned potential OrbMol-v2 (10 atoms): 111 s on 4 vCPUs (AMD EPYC).", "PBE0-D3(BJ) saddle search and vibrations, in the DFT code (10 atoms): 1,724 s on 8 vCPUs (AMD EPYC).", "PBE0 single points without and with spin–orbit coupling, in the DFT code (10 atoms): 43 s on 8 vCPUs (AMD EPYC).", "CCSD(T) in a triple-zeta basis, and MP2 in a quadruple-zeta one, in the DFT code (10 atoms): 24 s on one H200."]}